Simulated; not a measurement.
{"formula": "Ni3S4", "space_group": "Fd-3m", "property": "relaxed structure and ground state", "method": {"name": "MS2", "program": "VASP 6.6.1", "in_general": "The crystal is relaxed with density functional theory in VASP, a plane-wave PAW code, using MS2, a meta-GGA functional, with spin. DFT starts from a learned potential's guess (PET-MAD or PET-OMat) where that lies near the starting structure, and from the starting structure too where the guess goes far. A few collinear magnetic orders are tried wherever a moment survives, and the relaxation keeps the starting symmetry unless such an order lowers it. All this is at 0 K, for perfectly ordered crystals, without zero-point energy, spin–orbit coupling, a Hubbard U or long-range dispersion forces. VASP gives the energies, forces and stresses, and our own optimiser moves the atoms and the cell, with the stress corrected for the finite cutoff. In our tests, runs on one structure settled in states up to 0.17 eV per atom apart, and volumes were up to 8% too small.", "caveats": ["The ground state's runs didn't search the filling of the open d or f shell, so a state of lower energy, perhaps with a gap, may have been missed.", "In our tests on magnetic metals, MS2's runs in VASP on one structure settled in states up to 0.17 eV per atom apart."]}, "values": {"volume_Å3_per_atom": 15.25, "density_g_per_cm3": 4.73, "formation_energy_eV_per_atom": -0.409, "band_gap_eV": 0.0, "magnetic_order": "ferrimagnetic", "net_spin_moment_μB_per_formula_unit": 0.02, "largest_atomic_spin_moment_μB": 0.93}, "structure": {"origin_choice": 2, "cell": {"a": 9.487}, "sites": [["Ni", "8a", 0.125, 0.125, 0.125], ["Ni", "16d", 0.5, 0.5, 0.5], ["S", "32e", 0.2588, 0.2588, 0.2588]], "relaxed_in": "MS2", "starting_structure": "a measured one from the Crystallography Open Database", "before_relaxation": {"space_group": "Fd-3m", "origin_choice": 2, "cell": {"a": 9.457}, "sites": [["Ni", "8a", 0.125, 0.125, 0.125], ["Ni", "16d", 0.5, 0.5, 0.5], ["S", "32e", 0.26, 0.26, 0.26]]}}, "measured": ["Measured at an unlisted temperature: a = 9.457 Å (Arkiv for Mineralogi och Geologi 24, 1, 1947; COD 9009863). Cells that old were often given in kX units, and so may be 0.2% too short. The relaxed volume is 0.9% larger. In the measured cell, the relaxed fractional coordinates put every atom within 0.02 Å of its measured place."], "notes_on_the_results": {"notes": ["Relaxed Ni₃S₄: space group Fd-3m, 14 atoms in the primitive cell, 15.25 Å³ per atom, 4.73 g/cm³", "Neighbours: Ni1 has 4 S at 2.20 Å [NiS₄ tetrahedron]. Ni2 has 6 S at 2.29 Å [NiS₆ octahedron, angles 86 to 94°]. S has 4 Ni (1 at 2.20 and 3 at 2.29 Å). The shortest Ni–Ni distance is 3.35 Å.", "Formation energy: −0.409 eV per atom, from ferromagnetic fcc Ni (space group Fm-3m) and orthorhombic S₈ (space group Fddd).", "Magnetism: ferrimagnetic, with a net moment of 0.02 μB per formula unit (μ₀M = 0.002 T). Spins are parallel out to 3.35 Å, and opposed in all of the Ni1–Ni2 pairs at 3.93 Å and in none of the Ni1–Ni1 pairs at 4.11 Å. The moments within atomic spheres, whose radii are about 0.4 of each atom's shortest bond and so grow with it, are Ni1 −0.93, Ni2 0.65, S −0.06 μB.", "This is the lowest state found from ten collinear starts. On the structure relaxed from parallel spins, rougher runs with fewer k-points give the states these energies in meV per Ni, by the share of pairs that are opposed: this order (none of Ni2–Ni2 at 3.35 Å, all of Ni1–Ni2 at 3.93 Å and none of Ni2–Ni2 at 5.81 Å), 0; none of Ni2–Ni2 at 3.35 Å and all at 5.81 Å (0.3 μB on only 1/3 of the Ni), +38; 2/3 of Ni2–Ni2 at 3.35 Å and 2/3 at 5.81 Å (0.4 μB on only 2/3 of the Ni), +40. Some spins of a parallel start turned over by themselves, so there is no relaxed parallel state to compare with. One of the rougher runs did end with its spins parallel on Ni2 (0.5 μB on only 1/6 of the Ni), at +42 on the list's scale. The list leaves out further states, from +42 up.", "Band gap (MS2): none, so it is a metal. The density of states at the Fermi level, averaged over about 0.1 eV, is 0.43 per eV per atom. Its spin polarisation is 85%, in favour of the spin of the positive moments. It is on the verge of being a half-metal, and isn't counted as one: the spin of the negative moments has a gap of 0.44 eV, with the Fermi level within 0.05 eV of its lower edge."]}, "run_times": {"this_calculation": ["VASP, MS2 single point, 6 runs (14 atoms, light settings): from 4.3 min (5×5×5 k-mesh) to 13 min (5×5×5 k-mesh, spin-polarised) on 4 vCPUs (AMD EPYC), summing to 60 min.", "VASP, MS2 single point, 7 runs (spin-polarised): from 10 min (14 atoms, 5×5×5 k-mesh, light settings) to 39 min (28 atoms, 64 k-points, light settings) on 16 vCPUs, summing to 2.1 h.", "The learned potential PET-OMat, finite-difference Hessian to precondition DFT's relaxation (14 atoms): 8 s on 4 vCPUs (Intel Xeon).", "VASP, MS2 relaxation (14 atoms, 5×5×5 k-mesh, spin-polarised, 4 steps): 36 min on 16 vCPUs (AMD EPYC).", "VASP, MS2 single point with band energies (14 atoms, 6×6×6 k-mesh, bands at 64 k-points, spin-polarised): 23 min on 16 vCPUs (AMD EPYC).", "Together these used 53 vCPU-hours."]}}